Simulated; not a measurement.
{"formula": "Ta2AuZn", "space_group": "P4mm", "property": "optical response and colour of a metal", "method": {"name": "r²SCAN", "program": "dft", "known_error": "In our tests on 21 metals, its reflectance near 633 nm missed the measured one by 4 percentage points in the median, but by 19 to 28 in copper, TiN and AuAl₂, and in an earlier test by 38 in VN."}, "notes": ["The spectrum is that of independent particles, without local fields or spin–orbit coupling. The free electrons' damping isn't calculated, but taken as 0.1 eV. The transitions between bands are smeared by 0.1 eV, and their lifetimes, which would smooth peaks and dips, are left out.", "A reflectance is a flat surface's at normal incidence, and the colour is that of its mirror reflection in daylight. They and ε are means over polarisations. The film is free-standing and has that mean ε, and the sunlight is AM1.5G. The sphere is far smaller than the wavelength, and a value for a range is a mean over photon energy.", "r²SCAN puts the filled d bands of Au too high, so any transitions from them begin too low, in a true metal by some tenths of an eV.", "The lowest plasmon is taken as the first energy at which ε₁ rises through zero with an ε₂ under 2, or under 5 if that zero is sharp. The strongest peak of energy loss can lie far higher. Over 8 eV ε₁ often grazes zero, so the plasmon can be many eV wide, and another zero could have counted. Its energy hasn't been tested against measurement."], "structure": {"cell": {"a": 2.828, "c": 8.364}, "sites": [["Ta", "1a", 0, 0, 0], ["Ta", "1b", 0.5, 0.5, 0.2736], ["Au", "1a", 0, 0, 0.5279], ["Zn", "1b", 0.5, 0.5, 0.7581]], "relaxed_in": "r²SCAN", "starting_structure": "a calculated one from the Alexandria database"}, "values": {"unscreened_plasma_energy_of_free_electrons_eV": 5.67, "least_unscreened_plasma_energy_over_polarisations_eV": 5.01, "polarisation_of_plasmon_and_onset": "across c", "lowest_plasmon_eV": 17.17, "interband_onset_eV": null, "reflectance_percent": {"450 nm": 52, "550 nm": 56, "633 nm": 61, "650 nm": 60}, "permittivity_at_633_nm": {"ε1": -5.2, "ε2": 24}, "interband_ε2": {"0.5 eV": 58, "0.75 eV": 36, "1 eV": 38, "1.25 eV": 39, "1.5 eV": 29, "2 eV": 23, "3 eV": 14, "5 eV": 13}, "plasmonic_quality_−ε1/ε2_at_633_nm": 0.21, "colour_CIELAB": {"L*": 80, "a*": 2, "b*": 5, "C*": 5}, "sunlight_absorbed_by_an_opaque_piece_percent": 37, "daylight_through_a_10_nm_film_percent": 22, "width_of_hyperbolic_range_eV": 0.0, "absorption_of_a_small_sphere_in_water_um2_per_um3": {"400 to 700 nm": 15, "700 to 1350 nm": 4.4}, "mean_interband_ε2_from_800_to_2500_nm": 39}, "ground_state": {"method": "r²SCAN", "program": "dft", "energy_above_hull_meV_per_atom": 83, "magnetic_order": "none"}, "notes_on_the_results": {"notes": ["The free electrons' plasma energy is 5.67 eV (6.0 across c and 5.0 along c). The plasmon is given for light polarised across c, where the crystal conducts best. That polarisation's ε₁ first rises through zero at 2.70 eV, but with an ε₂ of 16 that is too damped to count as a plasmon. The lowest zero that is sharp, or has little loss, is the plasmon at 17.17 eV.", "Up to 8 eV, the mean ε₂ of the transitions between bands has a local peak of 58 at 0.5 eV. For light polarised across c, the ε₂ of the transitions between bands is already over 1 at 0.3 eV, the lowest energy that is looked at, so no onset is given. A clear window, in which it stays under 1 just above the plasmon, is looked for only where the plasmon lies under 5 eV.", "At 633 nm, depending on the polarisation, it reflects 59% across c and 65% along c, a contrast of 6 points.", "The absorption of a small sphere of it in water has no strong, clear peak between 0.5 and 5 eV, but rises to 40 μm² per μm³ by 5 eV. The sphere's plasmon needs ε₁ near −3.5 and a small ε₂.", "From 3.84 eV to 5.27 eV, ε₁ is negative for one polarisation and positive for another, and that is the widest of several such stretches. But to count as hyperbolic it has to be larger in size than ε₂ in both, and no such range is 0.05 eV wide. Within that stretch it comes nearest at 4.40 eV, where ε is −1.9 + 13i across c and 4.5 + 8.8i along c."]}, "run_times": {"this_property": ["r²SCAN single point with independent-particle optics (4 atoms, 864 k-points, 432-point k-mesh for the optics, 61 bands, k·p interpolation between the k-points): 45 s on 4 vCPUs (Intel Xeon)."]}}